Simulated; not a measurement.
{"fragment": "NH3", "formula": "H3N", "face": "TiSi(210)", "about": "Part of a network of reactions for the thermal atomic layer deposition of TiSi on itself. The slab was cut from the crystal at rev-vdW-DF2's lattice (a = 6.520, b = 3.632, c = 4.994 Å), and is 8.2 Å thick, with its lowest 56% of atoms held and Si outermost. In rev-vdW-DF2 it had the lowest surface energy of 38 endings of 9 low-index faces that aren't polar, each in its smallest cell, at chemical potentials midway between those of the film's equilibria with its two neighbouring solids. In rev-vdW-DF2's tests of this slab with Cl, CO and an adatom, a finer k-mesh than the energies' moved an energy of adsorption by up to 0.005 eV (0.3%), a wider cell (where the site was the same) by 0.006 eV (0.4%), and more held layers by 0.03 eV (1.6%), where the percentages are of those energies' mean size.", "method": "Plane-wave PAW DFT. rev-vdW-DF2 made the structures and vibrations, from starts that learned potentials proposed, and r²SCAN+rVV10, optB88-vdW and RPBE are single points on those structures. optB88-vdW is close kin to rev-vdW-DF2, so their agreement shows little, and RPBE has no dispersion, so it binds large fragments too weakly. A star marks what is adsorbed. Each fragment is alone in its cell on a clean face, where a film that grows is crowded and rough. Energies are electronic, with no zero-point energy unless they say so. The slab is Ti32Si32, with its lowest 36 atoms held, in a cell of 0.97 nm² by 25 Å, with a dipole correction. Its k-mesh is 2×2 shifted for structures and 3×3 shifted for energies, which are extrapolated from a Gaussian smearing of 0.2 eV. Each energy had a search for lower electronic states. rev-vdW-DF2's also tested for a magnet, and the other methods have spin only where it found one. Free molecules and solids were relaxed in rev-vdW-DF2 too, in cells and meshes of their own, and each method has one cutoff for them and the slab. Atoms count as bonded within 1.22 times the sum of their covalent radii plus 0.1 Å, and hollows of different stacking aren't told apart. Wavenumbers are with the slab held still, so by the reduced mass the stretch of a bond to one of its atoms is too low, by up to about half where that atom is much the lighter.", "search": "The learned potential PET-MAD relaxed 32 starts, which were made by docking it at random sites. It then tried 16 changes to the lowest. Another learned potential relaxed 96 more starts. DFT relaxed 2 of the proposed structures.", "known_errors": ["Against 9 binding energies of H, O and small molecules on Ru, Rh and Ir, derived from measurements, the mean absolute error was 0.33 eV (29% of the mean size) in rev-vdW-DF2, 0.49 (43%) in r²SCAN+rVV10, 0.33 (29%) in optB88-vdW and 0.29 (25%) in RPBE. In rev-vdW-DF2, all of them were too strong. RPBE's error is mostly that of NH₃ and two alkanes, which it binds too weakly or not at all. In rev-vdW-DF2, 7 differences between them of over 0.2 eV (0.61 on average) were 25% off, and 100% had the right sign. So rev-vdW-DF2 missed our pass mark (0.2 eV and 25%, with differences under 50% off and 85% right in sign). Trends between faces are barely tested. No measured case had a halogen, a precursor or a large ligand, or was on Mo or a compound.", "A random 75 early fragments were searched again, about three times as hard and from another seed. In rev-vdW-DF2 that found a state over 0.1 eV lower (3% of a mean formation energy) in 6 of them, by at most 0.8 eV. The larger ones among them had had about 50 to 65 starts on PET-MAD, where later ones have 112."], "adsorption_energy_eV": {"reaction": "NH3(g) → NH3*", "rev-vdW-DF2": -1.2, "r²SCAN+rVV10": -1.3, "optB88-vdW": -1.21, "RPBE": -0.77, "range": "0.53 eV, 47% of their mean size (0.10 eV without RPBE)", "signs": "agree"}, "desorption": {"about": "Whole, by detailed balance with an ideal gas, assuming that every collision sticks with no barrier, on 15 sites a nm². It may react sooner. The adsorbate's atoms vibrate harmonically on a rigid slab, with imaginary modes and those under 50 cm⁻¹ raised to that, which understates the entropy of what is loosely bound.", "°C": [200, 300, 400], "rev-vdW-DF2_zero_point_change_on_adsorbing_eV": 0.1, "free_energy_of_adsorption_at_10_Pa_eV": {"rev-vdW-DF2": [-0.07, 0.15, 0.36], "r²SCAN+rVV10": [-0.17, 0.05, 0.27], "optB88-vdW": [-0.08, 0.14, 0.35], "RPBE": [0.36, 0.58, 0.79]}, "log10_rate_constant_per_s": {"rev-vdW-DF2": [3.5, 5.5, 6.9], "r²SCAN+rVV10": [2.5, 4.7, 6.2], "optB88-vdW": [3.4, 5.4, 6.8], "RPBE": [8.1, 9.3, 10.1], "range": [5.6, 4.6, 3.9], "range_without_RPBE": [1.0, 0.8, 0.7]}}, "in_rev-vdW-DF2": {"bonded": "N to 1 Ti", "bonds_to_the_slab_Å": {"N1–Ti(s)": [2.26]}, "own_bonds_Å": {"N1–H2": 1.02, "N1–H3": 1.02, "N1–H4": 1.02}, "bader_charge_e": 0.05, "bader_charges_e": {"N1": -1.09, "H2": 0.38, "H3": 0.38, "H4": 0.38}, "work_function_eV": {"clean": 4.59, "with_it": 3.73}, "d_band_centre_of_the_bonded_atoms_when_clean_eV": 0.99, "largest_move_of_a_slab_atom_Å": 0.15, "wavenumbers_cm-1": "79 91 143 306 512 535 1145 1584 1585 3339 3452 3459", "structure_Å": "N1 0.00 0.00 1.99; H2 0.51 -0.78 2.42; H3 0.39 0.87 2.35; H4 -0.98 -0.07 2.27; Ti(s) 0.19 -0.11 -0.26"}, "run_times": ["a search for a fragment's poses with the learned potential PET-MAD (68 atoms): 109 s on 16 vCPUs (Intel Xeon).", "relaxations with a learned potential, and not DFT (68 atoms): 10 s on one shared H100.", "rev-vdW-DF2 relaxation of a slab, 3 runs (64 to 68 atoms): 52 to 78 s each on 16 vCPUs (AMD EPYC, Intel Xeon).", "rev-vdW-DF2 single point on a slab, with a search for lower electronic states, 3 runs (64 to 68 atoms): 60 to 604 s each on 16 vCPUs (AMD EPYC, Intel Xeon).", "r²SCAN+rVV10 single point on a slab, with a search for lower electronic states, 2 runs (64 to 68 atoms): 84 to 346 s each on 16 vCPUs (AMD EPYC, Intel Xeon).", "optB88-vdW single point on a slab, with a search for lower electronic states, 2 runs (64 to 68 atoms): 72 to 105 s each on 16 vCPUs (Intel Xeon).", "RPBE single point on a slab, with a search for lower electronic states, 2 runs (64 to 68 atoms): 32 to 66 s each on 16 vCPUs (Intel Xeon).", "rev-vdW-DF2 force constants of an adsorbate by finite differences in the DFT code (68 atoms): 273 s on 16 vCPUs (AMD EPYC)."]}